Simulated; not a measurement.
{"property": "capture of carriers at a defect's level", "host": "β-Ga₂O₃", "formula": "Ga2O3", "space_group": "C2/m", "defect": "an interstitial N", "symbol": "N_i", "level": "(+1/0)", "series": ["Capture at the levels of N_i in β-Ga₂O₃", "Capture at the (+1/0) level of N_i in β-Ga₂O₃, alone and with a neighbouring defect", "Capture at the (+1/0) level of interstitials in β-Ga₂O₃", "Capture at the (+1/0) level of interstitial N, in several hosts"], "method": "Every value is calculated by DFT, and not measured, in our plane-wave PAW DFT code. Each is under its method's name: the screened hybrid HSE06; DD-r²SCAN, which is r²SCAN with a share of 1/ε∞ = 0.265 of unscreened exact exchange; the middle-range hybrid HISS; or plain r²SCAN, whose gap is too narrow. The cell has 170 sites, on r²SCAN's lattice, with one mean-value k-point and smooth cutoffs centred on 510 eV (HSE06 and HISS) and 540 eV (DD-r²SCAN and r²SCAN). Each charge's start came from a search of many sites, shapes and spins in r²SCAN and HSE06. HSE06 relaxed those starts. To find two states that a downhill path joins, one charge's structure is then given the other charge and relaxed. Each method relaxed both states at those spins, and followed each along the line through the minima, with closed shells kept unpolarised. Lower electronic states were searched for at both minima's structures, and not at the other points. The points take a looser SCF tolerance than the default, which moved a test's energy by under 0.2 meV. Where the carrier leaves its orbital on the defect, the difference of the two curves is extended as a straight line. Levels have Kumagai and Oba's correction (Phys. Rev. B 89, 195205), and count from that method's own band edges. The ions beyond the cell are added, as a second vibration that a point charge displaces, to the relaxation energies, Huang–Rhys factors, light, barriers and cross-sections. Cross-sections follow Alkauskas, Yan and Van de Walle (Phys. Rev. B 90, 075202), on each method's anharmonic curves. All take HSE06's electron–phonon coupling with the bands within 26 meV of the edge, uncorrected for the cell's charge, and a point charge's Sommerfeld factor at HSE06's harmonic mean mass. That analysis is by our own code. There is no spin–orbit coupling, dispersion term, vibrational entropy or narrowing of the gap by vibrations.", "lab_check": {"result": "This kind missed most of the marks that were set before it was compared with measurements. Only its levels passed. The figures are HSE06's, mostly for Si, Ge and GaN, and no gate oxide or silicon nitride was checked.", "levels": "Passed in HSE06 and DD-r²SCAN, and missed in the other two. 55 of 57 were found, and missed by 0.13 eV on average (10% of the gap), and by up to 0.67. DD-r²SCAN's missed by 0.13, HISS's by 0.18 and r²SCAN's by 0.28. Differences within a host missed by 0.14 eV, which is 90% of their mean size, though those over 0.2 eV had the right sign in 93% of pairs. The only three in oxides (Ga₂O₃ and ZnO) were all about 0.4 eV too shallow (34 to 71% of their depth). HSE06's gaps of GaN and AlN are 8% too narrow, and the other hybrids' 5 to 16% too wide. Oxides' gaps may be further off.", "relaxation_energies": "Missed. 20 were too large by 0.17 eV on average (53% of the measured mean), as an offset and not a factor, and the other hybrids' were larger still. In GaN about 0.07 eV of that comes from how the measured ones are defined. Changes within a host were good to 28%, and those over 0.1 eV had the right sign in 96% of pairs. Ten phonon energies were 37% too low, largely as they leave out the ions beyond the cell.", "light": "Missed. All 16 energies were too low, by 0.45 eV on average (17%; DD-r²SCAN's missed by 12% and HISS's by 11%) and by up to 1.3 in ZnO, though changes over 0.2 eV within a host all had the right sign. Ten widths in GaN were within 11% on average, but their order was unreliable.", "cross_sections": "Missed badly. 30 of 44 got a value. The 16 that release under three times their relaxation energy were off by a median factor of 10, and by up to 10⁵. The other 14 were off by a median factor of about 6,000, and by up to 10¹⁰ or more, nearly all too low, as were all 7 at attractive centres.", "barriers": "Missed. The cross-sections' own had a value for only 11, which missed by 0.02 eV on average, or as much as their size. Of the 16 classical barriers on the curves, 8 were under 0.1 eV, and the rest were 0.12 to 2.3 eV. So a high barrier or a small cross-section here doesn't show that the real capture is slow."}, "known_error": "A random sample, of 69 levels of 25 defects, was repeated in HSE06 in a cell about twice as large, at one k-point. In gaps over 2 eV the levels moved by 0.3% of the gap on average, the relaxation energies by 1.5% of their mean and the barriers by 5% of theirs. In narrower gaps those were 1.3%, 7% and 27%, the last mostly in a few cases. Cross-sections typically moved under twofold, but at worst by over 10⁵ (in Ge). By the later, fuller set of those repeats, about one in nine distances between the minima, and one in seven Huang–Rhys factors, moved by 10% or more. Searching 26 crossings in all coordinates changed their barriers by about 20% of their mean, and lowered 5 by over 0.1 eV. In a small cell, VASP's HSE06 repeated 172 sums of the two relaxation energies to 0.3% of their mean in the wider gaps, and to 0.5% in the narrower. In one more it ended in another electronic state, and was 55% higher. A barrier that rests on an extended curve is rough. Searching 47 defects again, with three times the random moves, found a state that was over 0.1 eV lower at 5 of their 154 stable charges (3%), all in oxides.", "definitions": "Q is the mass-weighted distance along the straight line from the higher charge's minimum (x = 0) to the lower's (x = 1). A charge's relaxation energy is its energy at the other's structure above its own minimum. Its phonon energy is from the cell's curvature along Q about that minimum, and its Huang–Rhys factor counts the phonons in its relaxation. A barrier on the curves is the least classical energy at which the two states meet, with the carrier at its band's edge. Tunnelling or a crossing off the line can make a real activation energy far lower, and a repulsive centre's field adds to it. Marcus's is (released − λ)²/4λ, for the mean relaxation energy λ, where the two are within twofold. A capture is inverted if it releases more than the final charge's relaxation energy. Light's energies are vertical ones, between the level and that band's edge. They're given where they lie in the gap and both charges keep the carrier on the defect, and don't show that it glows. A width is at half height, for a Gaussian. It takes one vibration along the line for all those in the cell, and so is narrower than they would give wherever soft and stiff ones both take part. A cross-section is for direct capture by many phonons alone, into one final structure, and is the coefficient over √(3kT/m), with the density-of-states mass. It leaves out capture through excited or hydrogen-like states, other vibrations, Auger capture and light, so a real one can be far larger. The carrier is taken to be in its band, though many oxides trap holes by themselves. A host's atom between the sites, with an empty site beside it, has sometimes just swung aside by about 1 Å, with its bonds whole. A small v is a vacancy.", "notes_with_values_in_HSE06_unless_they_name_another_method": ["In this host HSE06 traps a hole with no defect, about 0.24 eV from its band's edge. So a defect binds one only by as much as its level is deeper than that.", "Some of these results are doubtful; see the notes after them."], "band_gap_eV": {"HSE06": 4.21, "DD-r²SCAN": 5.54, "HISS": 5.39, "r²SCAN": 3.02}, "level_above_valence_band_eV": {"HSE06": 2.13, "DD-r²SCAN": 2.85, "HISS": 2.69, "r²SCAN": 1.33}, "distance_between_the_minima_u½Å": {"HSE06": 2.59, "DD-r²SCAN": 2.61, "HISS": 2.65, "r²SCAN": 2.41}, "longest_move_of_an_atom_Å": {"HSE06": 0.21, "DD-r²SCAN": 0.21, "HISS": 0.22, "r²SCAN": 0.2}, "part_of_each_relaxation_energy_from_ions_beyond_the_cell_eV": 0.3, "states": [{"charge": 1, "net_spin_μB": 2, "structure_in_HSE06": "One N lies 0.59 Å from a 3-fold site of O, with 1 O at 1.22 Å and 2 Ga at 2.03 to 2.12 Å. Of the host's other atoms, these have drawn apart: Ga–O from 1.83 to 2.66 Å and Ga–O from 1.94 to 2.78 Å.", "relaxation_energy_eV": {"HSE06": 1.34, "DD-r²SCAN": 1.44, "HISS": 1.5, "r²SCAN": 1.12}, "phonon_energy_meV": {"HSE06": 34, "DD-r²SCAN": 36, "HISS": 36, "r²SCAN": 34}, "Huang_Rhys_factor": {"HSE06": 34.0, "DD-r²SCAN": 36.0, "HISS": 37.0, "r²SCAN": 28.0}}, {"charge": 0, "net_spin_μB": 1, "structure_in_HSE06": "One N lies 0.55 Å from a 3-fold site of O, with 1 O at 1.31 Å and 2 Ga at 1.89 to 1.94 Å. Of the host's other atoms, these have drawn apart: Ga–O from 1.83 to 2.45 Å and Ga–O from 1.94 to 2.80 Å.", "relaxation_energy_eV": {"HSE06": 1.52, "DD-r²SCAN": 1.61, "HISS": 1.67, "r²SCAN": 1.35}, "phonon_energy_meV": {"HSE06": 42, "DD-r²SCAN": 43, "HISS": 43, "r²SCAN": 42}, "Huang_Rhys_factor": {"HSE06": 33.0, "DD-r²SCAN": 34.0, "HISS": 35.0, "r²SCAN": 29.0}}], "electron_capture": {"reaction": "N_i(+1) + e⁻ → N_i(0)", "centre": "attractive", "energy_released_eV": {"HSE06": 2.08, "DD-r²SCAN": 2.69, "HISS": 2.7, "r²SCAN": 1.69}, "barrier_rests_on_an_extended_curve_in": "r²SCAN", "barrier_on_the_curves_eV": {"HSE06": 0.05, "r²SCAN": 0.02}, "Marcus's_barrier_eV": {"HSE06": 0.07, "DD-r²SCAN": 0.22, "HISS": 0.2, "r²SCAN": 0.04}, "emitted_light_eV": {"HSE06": 0.56, "DD-r²SCAN": 1.08, "HISS": 1.03, "r²SCAN": 0.34}, "its_width_at_0_K_eV": {"DD-r²SCAN": 0.64, "HISS": 0.65}, "absorbed_light_that_frees_the_carrier_eV": {"HSE06": 3.42, "DD-r²SCAN": 4.13, "HISS": 4.2, "r²SCAN": 2.81}, "doubts_on_the_cross_section": "With the coupling at N_i(+1) instead, HSE06 gives 1.1e-16 cm². An attractive centre often captures much faster through its hydrogen-like states.", "direct_multiphonon_cross_section_at_300_K_cm²": {"HSE06": 2e-15, "DD-r²SCAN": 8.1e-17, "HISS": 1.4e-16, "r²SCAN": 3.9e-15}, "its_range_among_the_hybrids_in_decades": 1.4, "in_HSE06": {"coupling_eV_per_u½Å": 0.011, "coupling_taken_at": "N_i(0)", "Sommerfeld_factor_at_300_K": 7.7, "coefficient_at_300_K_cm³_per_s": 4.5e-08, "cross_section_cm²": {"150 K": 2.7e-15, "450 K": 1.7e-15}, "its_activation_energy_near_300_K_eV": -0.01}}, "hole_capture": {"reaction": "N_i(0) + h⁺ → N_i(+1)", "centre": "neutral", "energy_released_eV": {"HSE06": 2.13, "DD-r²SCAN": 2.85, "HISS": 2.69, "r²SCAN": 1.33}, "barrier_rests_on_an_extended_curve_in": "r²SCAN", "barrier_on_the_curves_eV": {"r²SCAN": 0.01}, "Marcus's_barrier_eV": {"HSE06": 0.09, "DD-r²SCAN": 0.29, "HISS": 0.19, "r²SCAN": 0.0}, "emitted_light_eV": {"HSE06": 0.79, "DD-r²SCAN": 1.41, "HISS": 1.19, "r²SCAN": 0.21}, "its_width_at_0_K_eV": {"HSE06": 0.57, "DD-r²SCAN": 0.6, "HISS": 0.61}, "absorbed_light_that_frees_the_carrier_eV": {"HSE06": 3.65, "DD-r²SCAN": 4.46, "HISS": 4.36, "r²SCAN": 2.68}, "direct_multiphonon_cross_section_at_300_K_cm²": {"HSE06": 4.7e-17, "DD-r²SCAN": 9e-20, "HISS": 1.7e-18, "r²SCAN": 1.1e-15}, "its_range_among_the_hybrids_in_decades": 2.7, "in_HSE06": {"coupling_eV_per_u½Å": 0.0075, "coupling_taken_at": "N_i(+1)", "Sommerfeld_factor_at_300_K": 1.0, "coefficient_at_300_K_cm³_per_s": 2.8e-10, "cross_section_cm²": {"150 K": 3.5e-17, "450 K": 7.2e-17}, "its_activation_energy_near_300_K_eV": 0.02}}, "agreement_between_methods": {"the_level_lies": {"in the gap's upper half": "HSE06 and DD-r²SCAN", "in the gap's lower half": "HISS and r²SCAN"}, "the_lower_barrier_on_the_curves_is": {"the electron's": "HSE06, DD-r²SCAN and HISS", "neither, within 0.05 eV or both too high": "r²SCAN"}, "the_electron's_capture_is": {"inverted": "HSE06, DD-r²SCAN, HISS and r²SCAN"}, "the_hole's_capture_is": {"inverted": "HSE06, DD-r²SCAN, HISS and r²SCAN"}, "range_of_λ_among_the_hybrids_as_percent_of_its_mean": 10}, "atoms_in_HSE06": {"orbital_that_takes_the_carrier": "By Löwdin's projections at x = 0.5 and one k-point, which can make like atoms differ, it has 38% on O1 (mostly p) and 32% on N1 (mostly p), and 1% on the half of the atoms that is furthest from the defect.", "bonds_and_near_distances_that_change_most_Å_from_+1_to_0": ["Ga2–N1 2.124 → 1.939", "O1–Ga3 2.074 → 1.904", "Ga1–N1 2.027 → 1.888", "O1–N1 1.219 → 1.309", "Ga2–O3 1.918 → 1.975", "O2–Ga2 2.100 → 2.153"], "columns": "atom | place at x = 0, in Å from the defect's middle | move to x = 1, in Å | moments at x = 0 and 1, in μB | Bader charges likewise", "nearest_atoms": ["N1 | 0.00 0.00 0.00 | 0.03 -0.01 -0.08 | 0.94 0.58 | -0.17 -0.52", "O1 | -0.63 0.98 -0.36 | 0.10 0.17 0.03 | 0.66 0.26 | -0.59 -0.79", "Ga1 | 0.64 0.36 1.89 | -0.09 -0.04 -0.19 | 0.08 0.03 | 1.95 1.94", "Ga2 | 0.38 -1.26 -1.67 | -0.03 0.06 0.09 | 0.06 0.02 | 2.02 2.00", "Ga3 | 0.35 2.16 -1.75 | -0.03 -0.03 0.03 | 0.03 0.02 | 2.04 2.05", "O2 | 0.47 0.46 -2.87 | -0.02 0.02 -0.04 | 0.01 0.00 | -1.34 -1.34", "O3 | 0.49 -2.64 -3.00 | -0.01 0.03 0.04 | 0.00 0.00 | -1.35 -1.35"]}, "curves_in_HSE06": {"columns": "x | Q in u½Å | the cell's energy in eV above its own minimum, of N_i(+1) | of N_i(0). Brackets mark a point that the curve leaves out, as one charge's electrons are changing their state there or before it, and a dash one that wasn't obtained.", "points": ["-1.89 | -4.90 | 2.569 | –", "-1.33 | -3.43 | 1.367 | –", "-0.83 | -2.14 | 0.574 | (3.026)", "-0.38 | -0.98 | 0.127 | 2.166", "0.00 | 0.00 | 0.000 | 1.220", "0.25 | 0.65 | 0.061 | 0.715", "0.50 | 1.29 | 0.250 | 0.330", "0.75 | 1.94 | 0.575 | 0.086", "1.00 | 2.59 | 1.042 | 0.000", "1.32 | 3.42 | 1.847 | 0.154", "1.63 | 4.23 | (2.766) | 0.614", "1.94 | 5.03 | – | 1.413", "2.26 | 5.85 | – | 2.612"]}, "host_crystal": {"primitive_cell_Å": ["0.0000 3.0398 0.0000", "-1.3888 0.0000 5.6410", "6.1283 -1.5199 0.0022"], "supercell_matrix": [[-2, -2, -1], [-4, 1, 0], [1, -1, -2]], "nearest_image_Å": 12.6, "means_over_directions_in_r²SCAN": {"optical_permittivity": 3.78, "static_permittivity": 11.0, "mean_longitudinal_optical_phonon_meV": 80}, "masses_of_one_band_and_valley_in_HSE06": {"electron": {"density_of_states": 0.27, "harmonic_mean": 0.27}, "hole": {"density_of_states": 3.7, "harmonic_mean": 3.6}}}, "notes_on_the_results": {"notes_with_values_in_HSE06_unless_they_name_another_method": ["This N_i(+1) lies 0.03 eV above the lowest that was found at that charge. The level between the two charges' lowest states is at 2.16 eV from the valence band's edge.", "When the lowest N_i(+1) was given an electron, it relaxed to a state 0.26 eV above the lowest N_i(0)."]}, "run_times": ["HSE06 relaxation and search for lower electronic states in our DFT code, 4 runs (171 atoms): 25 to 31 s each on one H200.", "HSE06 in our DFT code: both charges' relaxations, the points of both curves, and the searches for lower electronic states (171 atoms): 183 s on one H200.", "HSE06 relaxation of the perfect supercell, and band edges in the primitive cell, in our DFT code (170 atoms): 19 s on one H200.", "HSE06 electron–phonon couplings with the band edges in our DFT code (171 atoms): 178 s on one H200.", "DD-r²SCAN in our DFT code: both charges' relaxations, the points of both curves, and the searches for lower electronic states (171 atoms): 259 s on one H200.", "DD-r²SCAN relaxation of the perfect supercell, and band edges in the primitive cell, in our DFT code (170 atoms): 17 s on one H200.", "HISS in our DFT code: both charges' relaxations, the points of both curves, and the searches for lower electronic states (171 atoms): 269 s on one H200.", "HISS relaxation of the perfect supercell, and band edges in the primitive cell, in our DFT code (170 atoms): 51 s on one H200.", "r²SCAN in our DFT code: both charges' relaxations, the points of both curves, and the searches for lower electronic states (171 atoms): 1,064 s on 32 vCPUs (Intel Xeon).", "r²SCAN relaxation of the perfect supercell, and band edges in the primitive cell, in our DFT code (170 atoms): 20 s on 32 vCPUs (AMD EPYC)."]}